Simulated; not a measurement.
{"material": "amorphous Ta₃₉Zr₃₈Hf₂₃ oxide", "nominal_atomic_percent": {"Hf": 7.2, "O": 68.7, "Ta": 12.21, "Zr": 11.89}, "how_its_cells_were_made": "The learned potential PET-MAD-S 1.6 cooled 6 melts of about 98 atoms (starting temperature 4000 to 4500 K) at 89 to 98 K/ps, with its pressure corrected to DFT's, to 45% of their starting temperature, and then to 300 K in a few ps. VASP, in r²SCAN+rVV10 without spin, then relaxed each glass's atoms and volume at 0 K. Springs kept the hot anions from pairing. So fast a quench leaves more disorder than a real glass has, and the composition may really crystallise or unmix.", "cell": "Number 1 of 6. One cell's values scatter about the glass's.", "atoms_in_the_cell": {"Hf": 7, "O": 68, "Ta": 12, "Zr": 12}, "structure": {"method": "A learned potential's quench, last relaxed in r²SCAN+rVV10 by our DFT code.", "cubic_cell_side_angstrom": 10.821, "positions_angstrom": {"Hf": [[8.12, 6.32, 1.31], [5.86, 0.63, 1.21], [5.35, 4.12, 10.69], [5.88, 1.7, 8.56], [8.35, 9.54, 1.57], [8.1, 10.34, 6.41], [8.84, 10.66, 9.38]], "O": [[9.88, 9.15, 5.6], [1.27, 7.32, 2.93], [3.49, 6.26, 2.73], [10.8, 2.15, 2.0], [9.96, 9.88, 0.09], [3.31, 3.3, 0.18], [6.11, 3.76, 4.47], [10.08, 0.06, 7.69], [0.23, 3.73, 0.12], [4.16, 0.24, 4.62], [7.52, 5.41, 3.13], [5.93, 7.47, 3.62], [1.99, 2.97, 8.24], [8.81, 3.25, 3.81], [7.36, 10.59, 0.01], [1.4, 9.09, 6.97], [6.14, 7.56, 8.03], [1.55, 4.56, 2.93], [7.37, 8.02, 0.44], [9.0, 7.82, 2.5], [3.92, 8.24, 8.52], [4.46, 5.75, 9.57], [5.87, 1.7, 3.14], [3.78, 6.06, 5.15], [2.68, 6.26, 7.54], [6.66, 9.99, 2.59], [9.82, 6.37, 0.34], [1.84, 9.77, 1.86], [1.66, 8.0, 0.36], [1.95, 0.66, 6.79], [6.86, 3.52, 9.04], [4.38, 0.74, 7.64], [1.47, 4.6, 5.59], [6.26, 2.57, 6.69], [9.73, 10.2, 2.95], [5.39, 5.26, 7.03], [4.37, 8.05, 0.68], [10.07, 6.06, 4.24], [3.72, 8.94, 3.35], [8.36, 1.57, 1.93], [8.44, 8.94, 8.14], [9.25, 0.69, 5.35], [0.5, 1.76, 5.1], [7.37, 0.46, 8.08], [3.74, 2.71, 5.42], [4.4, 8.58, 6.03], [0.71, 5.62, 8.66], [1.2, 10.1, 4.34], [4.89, 0.84, 10.17], [1.17, 7.25, 5.37], [6.3, 2.53, 0.66], [0.45, 8.08, 9.06], [4.4, 3.18, 8.94], [9.24, 1.73, 9.9], [2.35, 1.85, 2.97], [2.46, 10.39, 9.26], [4.06, 0.19, 1.79], [5.35, 4.5, 1.98], [7.88, 5.82, 8.32], [6.54, 5.77, 0.08], [8.42, 4.17, 1.07], [7.41, 6.03, 5.73], [1.61, 1.2, 0.16], [6.5, 0.25, 5.37], [8.69, 3.97, 6.37], [9.85, 6.84, 6.95], [7.22, 8.62, 5.77], [2.07, 5.52, 0.03]], "Ta": [[2.8, 0.09, 3.22], [0.82, 7.21, 7.31], [9.55, 2.73, 0.6], [0.61, 6.59, 10.33], [5.4, 1.92, 5.04], [4.44, 6.96, 7.08], [7.08, 4.39, 7.34], [0.32, 10.74, 6.07], [2.95, 7.93, 1.94], [1.99, 5.87, 4.24], [7.98, 7.37, 7.18], [8.7, 4.98, 4.7]], "Zr": [[2.72, 4.73, 9.09], [5.63, 7.41, 10.1], [1.92, 2.74, 6.17], [3.28, 9.89, 7.42], [5.62, 9.3, 4.34], [1.18, 10.01, 10.76], [7.02, 3.29, 2.54], [3.03, 1.58, 9.57], [1.73, 3.21, 1.5], [5.29, 5.65, 3.71], [10.55, 8.37, 3.85], [9.73, 1.37, 3.54]]}}, "density": {"method": "The volume that VASP's r²SCAN+rVV10 gave after the learned potential's quench.", "known_error": "It was 4% from the measured density (root mean square) in 45 oxide glasses and dense films.", "g_per_cm3": 7.34}, "thermal_conductivity": {"method": "Calculated by the harmonic theory of Allen and Feldman, in r²SCAN+rVV10 without spin, by our plane-wave PAW DFT code. That relaxed the cell's atoms again at its volume, to 0.003 eV/Å, and found its force constants by perturbation theory, at 500 eV and Γ. They were interpolated to 4×4×4 wavevectors, with the long-ranged forces of the Born charges. A mode's diffusivity sums its couplings to the others by the heat flux, and we gave that sum's delta function a Gaussian's standard deviation of 1.1 meV, which is four spacings of the lower half of the modes. The modes have Bose–Einstein statistics, and the structure is frozen at every temperature. Anharmonicity, the long free paths of sound waves, any electrons' heat and a film's interfaces are left out.", "known_error": "It usually reads low, and it failed its check on films. For about 55 bulk oxide glasses at room temperature, it gave a median 0.8 of the measured value, and 0.65 to 1.1 for eight in ten. About a quarter of those were measured as diffusivities, which we multiplied by our own heat capacities. For 19 oxide and nitride films the median was 0.8 too, but that range was 0.5 to 1.6, and it predicted the changes between one laboratory's films no better than assuming none. In–Zn and In–Ga–Zn oxides read 0.45 to 0.75, and no oxide of Hf or Zr could be checked. Other temperatures are nearly unchecked, and the cold values can be much lower still, as Si₃N₄'s was at 100 K.", "at_300_k_w_per_m_k": 0.861, "along_x_y_and_z_at_300_k_w_per_m_k": [0.85, 0.881, 0.853], "by_temperature_w_per_m_k": {"100 K": 0.416, "150 K": 0.581, "200 K": 0.705, "250 K": 0.796, "300 K": 0.861, "400 K": 0.945, "500 K": 0.992, "600 K": 1.02}}, "dielectric_response": {"method": "Perturbation theory in r²SCAN+rVV10 by our DFT code, on a shifted 2×2×2 mesh, with the ions' part from the harmonic modes at Γ. One soft mode can dominate that part in a cell.", "known_error": "These weren't themselves checked against measurements. In 356 oxide cells both constants were a median 2% above those of a method in VASP, whose static constant erred by about 25% against measured oxides. That one was 1.6 to 1.8 times too high for five of nine films with much La or Zr, and only 0.4 to 0.6 of the four highest measured constants, those of Nb₂O₅, SrTa₂O₆, LaLuO₃ and a bismuth borate.", "electronic_dielectric_constant": 4.54, "static_dielectric_constant": 20.0, "mean_born_charges_e": {"Hf": 5.37, "O": -2.53, "Ta": 5.99, "Zr": 5.22}}, "run_times": ["r²SCAN+rVV10 relaxation, perturbation theory with a field and Allen–Feldman sums in our DFT code (99 atoms): 611 s on 16 vCPUs (AMD EPYC)."]}